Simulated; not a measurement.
{"formula": "Ti2Ni4Zn3", "space_group": "C2/m", "property": "Bader charges", "method": {"name": "r²SCAN, with Bader's analysis of the density", "program": "our DFT code", "known_error": "In our tests on over 100 crystals, our DFT code's and VASP's mean charges of an element differed by 0.01 e in the median, and by about 0.3 e at most, in perchlorates, where our DFT code's match a calculation with all the electrons."}, "notes": ["Sites are numbered by element in the order of the structure's list, and are given only where an element's atoms differ by 0.05 e or more.", "A Bader charge is not an oxidation state: in a salt it's usually smaller, and in an alloy it also counts how the atoms share the space.", "Our own script averages the atoms' charges, and gives any maximum of the density on a bond between two like atoms of a non-metal or metalloid to those atoms.", "Electrons between the atoms, as in an electride, count as an atom's unless the density has a maximum there."], "values": {"mean_charges_e": {"Ti": 1.38, "Ni": -0.63, "Zn": -0.08}, "charges_of_unlike_sites_e": {"Ni1": -0.58, "Ni2": -0.67}, "mean_basin_volumes_Å3": {"Ti": 9.6, "Ni": 13.6, "Zn": 12.7}}, "structure": {"cell": {"a": 7.775, "b": 3.772, "c": 7.786, "beta": 102.28}, "sites": [["Ti", "4i", 0.3298, 0, 0.7845], ["Ni", "4i", 0.0077, 0, 0.3302], ["Ni", "4i", 0.336, 0, 0.1107], ["Zn", "2a", 0, 0, 0], ["Zn", "4i", 0.3405, 0, 0.438]], "relaxed_in": "r²SCAN", "starting_structure": "a calculated one from the Alexandria database"}, "ground_state": {"method": "r²SCAN", "program": "our DFT code", "energy_above_hull_meV_per_atom": 24, "magnetic_order": "none"}, "run_times": {"this_property": ["Our DFT code, r²SCAN single point with Bader charges (9 atoms, 800 k-points): 22 s on 16 vCPUs (AMD EPYC)."]}}